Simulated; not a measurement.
{"material": "I4/mmm La₂BiO₂(103) on P-3m1 Ta₂C(0001)", "family": "joints between two conductors", "design": {"substrate": "Ta2C", "film": "La2BiO2", "fit": 1}, "method": "One abrupt interface between two stoichiometric slabs in vacuum, at 0 K, with the film strained to the substrate. Indices are on the axes of each space group's standard setting. Each crystal was relaxed beforehand in r²SCAN+rVV10 in VASP. The learned potential PET-MAD ranked its faces and endings, and with D3 chose the arrangement, and but for magnetic metals and some other magnets set the film's thinning and inner displacements and each slab's far face, which DFT holds as they are. r²SCAN+rVV10 in our DFT code (PAW, 480 eV, dipole correction) relaxed up to 6 Å on each side of the interface, and the same atoms of each slab alone, for up to three pairs of endings. The values are those of the pair with the highest work of separation less the cost of its two cuts, which is the potential's less what the bare slabs gain in DFT.", "check_against_measurements": {"summary": "The works were compared with published values for 30 pairs. The 6 pairs of solid elements, whose values rest on estimated surface energies, were 0.27 J/m² off (root mean square), but the 24 of a metal on a carbide, nitride or boride, mostly measured as liquid drops and then raised by 28% (the median by which the solid metals' calculated surface energies exceed their liquids' measured surface tensions), were 1.3 J/m² too high on average, and their differences hardly beat predicting none (1.15 against 1.26 J/m²). The work functions of 41 faces, nearly all of elements, were 0.31 eV off, and 0.11 eV too low on average. Works between other compounds, and the distance, are unchecked. About a fifth of the library was added after this comparison: most of its magnets, ordered alloys and semimetals, every crystal of over 24 atoms, and those with Pr, Nd or a noble gas.", "properties": {"work of separation": {"bar": "missed, with an error in a change of 1.18 J/m², against a bar of 0.45 and 1.44 for predicting no change", "least_change_taken_as_resolved": "1.45 J/m²"}, "contact potential": {"bar": "missed, with an error in a change of 0.41 eV, against a bar of 0.30 and 0.82 for predicting no change", "least_change_taken_as_resolved": "0.45 eV"}}}, "warnings": ["Nothing tests how far the two crystals would react in time, or whether this interface could be grown. Other faces, endings or oxygen contents can give very different values."], "substrate": {"formula": "Ta2C", "space_group": "P-3m1", "lattice_lengths_A": [3.103, 3.103, 4.935], "face": "(0001)", "cells_in_the_ending": 1, "outer_planes_before_relaxing": "Ta, C at 1.3 Å, Ta at 2.5 Å", "on_the_relaxed_bare_face": "each element's outermost atom lies at a depth of 0.0 Å for Ta and 1.2 Å for C", "bare_work_function_eV": 5.05}, "film": {"formula": "La2BiO2", "space_group": "I4/mmm", "lattice_lengths_A": [4.058, 4.058, 14.129], "face": "(103)", "cells_in_the_ending": 1, "outer_planes_before_relaxing": "O, La₂Bi at 0.8 Å, O at 1.5 Å", "on_the_relaxed_bare_face": "each element's outermost atom lies at a depth of 0.0 Å for O, 0.5 Å for Bi and 0.7 Å for La", "note": "The lattice lengths are the unstrained crystal's, and the bare levels the strained film's.", "bare_work_function_eV": 3.53}, "fit": "2 cells of La₂BiO₂(103) on 9 of Ta₂C(0001), with [010] along [5-4-10], in 75.0 Å² and 121 atoms; the film is strained by +1.8% and −2.6% in the plane and +0.4% along its normal", "values": {"work_of_separation_J_per_m2": 2.39, "shortest_distance_across_A": 2.13, "contact_potential_eV": -1.52}, "standard_errors": {}, "definitions": {"work_of_separation_J_per_m2": "The energy to part the interface into two relaxed slabs, with the film still strained.", "shortest_distance_across_A": "The shortest distance between an atom of the substrate and one of the film.", "contact_potential_eV": "The film's work function less the substrate's, on the bare faces that join."}, "search": ["the learned potential PET-MAD, with D3's dispersion, relaxed 32 placings, and has a work of separation of 2.44 J/m² for this one", "Ta₂C ends, before relaxing and in one cell of its face, in Ta, C at 1.3 Å, Ta at 2.5 Å", "La₂BiO₂ ends, before relaxing and in one cell of its face, in O, La₂Bi at 0.8 Å, O at 1.5 Å"], "other_endings": [], "bonding": "shortest distance across 2.13 Å (O–Ta, the film's atom first); contacts within 1.17 times their covalent radii and 0.7 Å of both atoms' shortest: O–Ta 5.3 per nm² at 2.13–2.32 Å, Bi–Ta 6.7 per nm² at 2.78–3.40 Å, La–Ta 4.0 per nm² at 2.98–3.55 Å", "structure": {"cell_A": [[-1.551, 8.061, 0.0], [-9.308, 0.0, 0.0], [0.0, 0.0, 38.4]], "symbols": "Ta C Ta Ta C Ta Ta C Ta Ta C Ta Ta C Ta Ta C Ta Ta C Ta Ta C Ta Ta C Ta Ta C Ta Ta C Ta Ta C Ta Ta C Ta Ta C Ta Ta C Ta Ta C Ta Ta C Ta Ta C Ta Ta C Ta Ta C Ta Ta C Ta Ta C Ta Ta C Ta Ta C Ta Ta C Ta Ta C Ta Ta C Ta O La Bi La O O La Bi La O O La Bi La O O La Bi La O O La Bi La O O La Bi La O O La Bi La O O La Bi La O", "substrate_atoms": 81, "positions_from_the_learned_potential_A": [[-4.65, 0.9, 6.62], [-6.2, 0.0, 7.88], [-6.2, 1.8, 9.13], [-4.65, 0.9, 11.54], [-6.21, 0.0, 12.8], [-6.21, 1.79, 14.05], [-4.62, 0.9, 16.45], [-7.75, 8.05, 17.66], [-6.21, 1.78, 18.78], [-6.2, 3.59, 6.62], [-7.75, 2.69, 7.88], [-7.75, 4.48, 9.13], [-6.21, 3.58, 11.54], [-7.76, 2.69, 12.8], [-7.76, 4.48, 14.05], [-6.21, 3.59, 16.42], [-7.76, 2.68, 17.68], [-7.78, 4.47, 18.93], [-7.76, 6.27, 6.62], [-9.3, 5.38, 7.88], [-9.3, 7.17, 9.13], [-7.76, 6.27, 11.54], [-9.31, 5.37, 12.8], [-9.31, 7.17, 14.05], [-7.77, 6.27, 16.42], [-9.31, 5.36, 17.67], [-9.25, 7.08, 18.94], [-1.55, 0.9, 6.62], [-3.1, 0.0, 7.88], [-3.1, 1.8, 9.13], [-1.55, 0.9, 11.54], [-3.1, 0.0, 12.8], [-3.1, 1.79, 14.05], [-1.54, 0.92, 16.53], [-3.08, 0.03, 17.75], [-3.1, 1.85, 19.02], [-3.1, 3.59, 6.62], [-4.65, 2.69, 7.88], [-4.65, 4.48, 9.13], [-3.1, 3.58, 11.54], [-4.65, 2.69, 12.8], [-4.65, 4.48, 14.05], [-3.09, 3.59, 16.49], [-4.64, 2.7, 17.69], [-4.76, 4.47, 18.91], [-4.65, 6.27, 6.62], [-6.2, 5.38, 7.88], [-6.2, 7.17, 9.13], [-4.65, 6.27, 11.54], [-6.21, 5.37, 12.8], [-6.21, 7.17, 14.05], [-4.64, 6.28, 16.47], [-6.24, 5.4, 17.66], [-6.21, 7.21, 18.92], [-7.76, 0.9, 6.62], [-9.3, 0.0, 7.88], [-9.3, 1.8, 9.13], [-7.76, 0.9, 11.54], [0.0, 0.0, 12.8], [-9.31, 1.79, 14.05], [-7.79, 0.88, 16.46], [-1.55, 8.03, 17.76], [-9.19, 1.7, 19.15], [-9.31, 3.59, 6.62], [-1.55, 2.69, 7.88], [-1.55, 4.48, 9.13], [-9.31, 3.58, 11.54], [-1.55, 2.69, 12.8], [-1.55, 4.48, 14.05], [-9.33, 3.55, 16.49], [-1.52, 2.69, 17.8], [-1.49, 4.5, 19.04], [-1.55, 6.27, 6.62], [-3.1, 5.38, 7.88], [-3.1, 7.17, 9.13], [-1.55, 6.27, 11.54], [-3.1, 5.37, 12.8], [-3.1, 7.17, 14.05], [-1.57, 6.26, 16.47], [-3.11, 5.36, 17.77], [-3.12, 7.14, 18.98], [-9.26, 5.29, 31.78], [-2.06, 4.87, 30.89], [-5.54, 6.15, 30.66], [-8.74, 7.49, 31.14], [-1.55, 7.05, 30.25], [-2.21, 4.82, 28.62], [-3.65, 0.32, 27.84], [-7.64, 5.71, 28.11], [-1.72, 7.0, 27.81], [-3.88, 6.55, 27.08], [-4.04, 0.23, 25.52], [-7.83, 7.85, 24.88], [-10.28, 5.19, 24.88], [-4.29, 6.45, 24.77], [-6.52, 6.0, 24.11], [-8.4, 7.71, 22.58], [-10.61, 7.33, 21.93], [-3.51, 4.29, 21.41], [-7.09, 5.9, 21.86], [-9.22, 5.41, 20.44], [-8.48, 1.26, 31.78], [-1.28, 0.84, 30.89], [-4.77, 2.12, 30.66], [-7.96, 3.46, 31.14], [-0.78, 3.02, 30.25], [-1.43, 0.79, 28.62], [-4.42, 4.35, 27.84], [-6.86, 1.68, 28.11], [-0.95, 2.97, 27.81], [-3.11, 2.52, 27.08], [-4.79, 4.25, 25.51], [-7.03, 3.8, 24.9], [-0.25, 1.11, 24.87], [-3.52, 2.4, 24.76], [-5.75, 1.96, 24.02], [-7.55, 3.72, 22.58], [-9.8, 3.29, 22.11], [-3.1, 0.19, 21.46], [-6.39, 1.83, 21.76], [-8.88, 1.47, 21.16]], "relaxed_positions_A": [[-4.65, 0.9, 6.62], [-6.2, 0.0, 7.88], [-6.2, 1.8, 9.13], [-4.65, 0.9, 11.54], [-6.21, 0.0, 12.8], [-6.21, 1.79, 14.05], [-4.63, 0.9, 16.47], [-7.76, 8.04, 17.68], [-6.21, 1.78, 18.83], [-6.2, 3.59, 6.62], [-7.75, 2.69, 7.88], [-7.75, 4.48, 9.13], [-6.21, 3.58, 11.54], [-7.76, 2.69, 12.8], [-7.76, 4.48, 14.05], [-6.22, 3.58, 16.45], [-7.79, 2.67, 17.71], [-7.77, 4.47, 18.95], [-7.76, 6.27, 6.62], [-9.3, 5.38, 7.88], [-9.3, 7.17, 9.13], [-7.76, 6.27, 11.54], [-9.31, 5.37, 12.8], [-9.31, 7.17, 14.05], [-7.76, 6.25, 16.46], [-9.32, 5.36, 17.7], [-9.27, 7.08, 18.97], [-1.55, 0.9, 6.62], [-3.1, 0.0, 7.88], [-3.1, 1.8, 9.13], [-1.55, 0.9, 11.54], [-3.1, 0.0, 12.8], [-3.1, 1.79, 14.05], [-1.54, 0.91, 16.56], [-3.09, 0.02, 17.77], [-3.11, 1.85, 19.05], [-3.1, 3.59, 6.62], [-4.65, 2.69, 7.88], [-4.65, 4.48, 9.13], [-3.1, 3.58, 11.54], [-4.65, 2.69, 12.8], [-4.65, 4.48, 14.05], [-3.09, 3.59, 16.52], [-4.64, 2.7, 17.71], [-4.76, 4.46, 18.93], [-4.65, 6.27, 6.62], [-6.2, 5.38, 7.88], [-6.2, 7.17, 9.13], [-4.65, 6.27, 11.54], [-6.21, 5.37, 12.8], [-6.21, 7.17, 14.05], [-4.65, 6.27, 16.5], [-6.24, 5.4, 17.69], [-6.21, 7.21, 18.94], [-7.76, 0.9, 6.62], [-9.3, 0.0, 7.88], [-9.3, 1.8, 9.13], [-7.76, 0.9, 11.54], [0.0, 0.0, 12.8], [-9.31, 1.79, 14.05], [-7.78, 0.87, 16.48], [-1.55, 8.03, 17.78], [-9.21, 1.71, 19.13], [-9.31, 3.59, 6.62], [-1.55, 2.69, 7.88], [-1.55, 4.48, 9.13], [-9.31, 3.58, 11.54], [-1.55, 2.69, 12.8], [-1.55, 4.48, 14.05], [-9.33, 3.55, 16.52], [-1.53, 2.68, 17.83], [-1.5, 4.48, 19.07], [-1.55, 6.27, 6.62], [-3.1, 5.38, 7.88], [-3.1, 7.17, 9.13], [-1.55, 6.27, 11.54], [-3.1, 5.37, 12.8], [-3.1, 7.17, 14.05], [-1.58, 6.26, 16.52], [-3.12, 5.36, 17.79], [-3.12, 7.15, 19.02], [-9.27, 5.31, 31.82], [-2.06, 4.89, 30.92], [-5.55, 6.17, 30.69], [-8.74, 7.51, 31.18], [-1.56, 7.07, 30.28], [-2.22, 4.84, 28.65], [-3.65, 0.34, 27.87], [-7.65, 5.73, 28.14], [-1.73, 7.03, 27.85], [-3.89, 6.57, 27.11], [-4.03, 0.25, 25.56], [-7.84, 7.85, 24.95], [-10.26, 5.19, 24.96], [-4.28, 6.48, 24.81], [-6.52, 6.01, 24.14], [-8.39, 7.72, 22.64], [-10.6, 7.34, 22.06], [-3.48, 4.29, 21.39], [-7.11, 5.89, 21.89], [-9.2, 5.4, 20.46], [-8.49, 1.28, 31.82], [-1.29, 0.86, 30.92], [-4.77, 2.14, 30.69], [-7.97, 3.48, 31.18], [-0.78, 3.04, 30.28], [-1.44, 0.81, 28.65], [-4.43, 4.38, 27.87], [-6.87, 1.7, 28.14], [-0.95, 2.99, 27.85], [-3.12, 2.54, 27.11], [-4.79, 4.27, 25.54], [-7.04, 3.8, 24.95], [-0.22, 1.13, 24.96], [-3.5, 2.43, 24.8], [-5.74, 1.97, 24.06], [-7.53, 3.71, 22.64], [-9.77, 3.24, 22.17], [-3.07, 0.13, 21.46], [-6.33, 1.83, 21.81], [-8.85, 1.44, 21.22]], "largest_force_eV_per_A": 0.008}, "run_times": ["structure search with the learned potential PET-MAD and D3 (121 atoms): 192 s on 16 vCPUs (AMD EPYC).", "r²SCAN+rVV10 relaxation of a slab in our DFT code, 3 runs (40 to 121 atoms): 47 to 409 s each on 16 vCPUs (AMD EPYC, Intel Xeon).", "r²SCAN+rVV10 single point of a slab in our DFT code, 3 runs (40 to 121 atoms): 26 to 341 s each on 16 vCPUs (AMD EPYC, Intel Xeon)."]}